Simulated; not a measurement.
{"formula": "Ba2GdNpO6", "space_group": "Fm-3m", "property": "electric field gradients and quadrupole couplings", "method": {"name": "r²SCAN+U (U = 1 eV on Np)", "program": "dft", "known_error": "In our tests on 74 crystals, none a known magnet or with a U, 83 quadrupole couplings lay typically 10% from the measured ones, but small ones can be far off, and in four salts with nearly degenerate d orbitals Fe's Mössbauer splittings were mostly 1.6 to 3 times too large."}, "notes": ["The gradients are for atoms at rest. Vzz is the tensor's principal value of largest size. A coupling is the size of eQVzz/h, for the isotope's tabulated quadrupole moment Q (Stone, IAEA, INDC(NDS)-0833, 2021).", "Spin–orbit coupling is left out, which can move the gradients at and beside Gd and Np. In our tests it moved some heavy elements' by next to nothing, and Bi's in Bi₂Se₃ by over half.", "The gradient at Gd is less sure than the known error says: in our tests on three metals, Gd's was 0.4 to 1.6 times the measured one.", "The gradients are those of the magnetic state, whose order, uneven filling of the orbitals or slight distortion can give a site a gradient or an asymmetry that the structure's symmetry forbids. Where it makes a site's atoms differ, the largest is given. An NQR line leaves out the hyperfine field of that order, which would split it.", "The remaining notes are on the crystal's structure and ground state.", "The ground state's moments on neptunium are the spins alone, without the orbital moments that spin–orbit coupling brings. The real moments on neptunium, and their order, may be quite different, or they may vanish.", "With spin–orbit coupling a gap in r²SCAN+U is usually too narrow, so it needn't be nearer the real one than the gap without.", "r²SCAN+U can choose the wrong magnetic order, or give one to a crystal that really has none."], "caution": "The crystal's structure or ground state is in some doubt; see the notes after the results.", "structure": {"cell": {"a": 8.784}, "sites": [["Ba", "8c", 0.25, 0.25, 0.25], ["Gd", "4a", 0, 0, 0], ["Np", "4b", 0.5, 0.5, 0.5], ["O", "24e", 0.2571, 0, 0]], "relaxed_in": "r²SCAN+U (U = 1 eV on Np)", "starting_structure": "a guess, made by putting other elements into another crystal's structure, and relaxing or resizing it with learned potentials"}, "values": {"sites": {"Ba": {"Vzz_1e21_V_per_m2": 0.31, "asymmetry": 0.0, "isotope": "137Ba", "quadrupole_coupling_size_MHz": 1.79, "highest_NQR_line_MHz": 0.893}, "Gd": {"Vzz_1e21_V_per_m2": 2.11, "asymmetry": 0.0, "isotope": "155Gd", "quadrupole_coupling_size_MHz": 64.7, "highest_NQR_line_MHz": 32.4}, "Np": {"Vzz_1e21_V_per_m2": null}, "O": {"Vzz_1e21_V_per_m2": -1.16, "asymmetry": 0.61, "Vzz_axis": "along its bonds to Gd and Np", "isotope": "17O", "quadrupole_coupling_size_MHz": 0.719, "highest_NQR_line_MHz": 0.203}}}, "ground_state": {"method": "r²SCAN+U", "program": "dft", "energy_above_hull_meV_per_atom": 3, "magnetic_order": "ferromagnetic", "kind_of_order_is_decided_in_this_method": false}, "notes_on_the_results": {"notes": ["In 10²¹ V/m², Vzz comes out as +4.14 (asymmetry 0.00) at Np. That isn't given as a value, since the f shell may be partly filled, and this calculation can't be relied on for which of its orbitals are filled.", "By Löwdin's projections, O's p orbital along the axis of Vzz holds 1.59 electrons, and the two across it 1.65 each on average. These counts move charge from anions to cations, so they compare only between sites with like neighbours, and to about 0.03 electron. In our tests an imbalance of under 0.2 electron followed the gradient poorly.", "The remaining notes are on the crystal's structure and ground state.", "The magnetic order is undecided, since the lowest states are too close to rank with confidence.", "The gap depends on the order: in r²SCAN+U and on the same k-points, another state, with opposed spins and no net moment, has a gap that is 0.21 eV wider.", "An order of the f orbitals strains the crystal by up to 0.3% and shifts atoms by up to 0.04 Å, which is averaged out in the structure that is given.", "The electrons with a U may settle in several states, and this is the lowest that a search found in this cell."]}, "run_times": {"this_property": ["r²SCAN+U single point with electric field gradients (10 atoms, 8×8×8 k-mesh, spin-polarised): 18 s on 16 vCPUs (AMD EPYC).", "r²SCAN+U single point (10 atoms, 8×8×8 k-mesh, spin-polarised): 19 s on 16 vCPUs (AMD EPYC).", "Together these used 9.9 vCPU-minutes."]}}